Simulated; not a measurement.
{"formula": "Hf2Ti3Ga4", "space_group": "P2_1/c", "property": "magnetic ground state among collinear orders", "method": {"name": "r²SCAN", "program": "dft", "known_error": "On metals with no moment on V to Ni or in an f shell in our tests, it told rightly whether a magnet has a net moment or is an antiferromagnet in 4 of 7, gave moments to 7 of 18 that have no magnetic order, and made weak magnets' moments several times too large. Its competing phases and elements may have used any of our builds. Put on one zero, their energies agreed within 0.13 meV per atom in nine of ten, but about one magnetic run in fifty ended in another state."}, "notes": ["The moments are spins alone, and a site's is that within a sphere whose radius is about 0.4 of its atom's shortest bond.", "A label such as Ti1 counts that element's sites, in the structure's order.", "The values with spin–orbit coupling rest on a further run, with no atom moved and the spins started along c. All the others leave it out.", "r²SCAN can give a metal moments that are too large, or that the real one lacks, and can choose the wrong order."], "caution": "Some of these results are doubtful; see the notes after them.", "values": {"magnetic_order": "antiferromagnetic", "kind_of_order_is_decided_in_this_method": true, "net_moment_μB_per_formula_unit": 0.0, "site_moments_μB": {"Hf": [0.03, -0.03], "Ti1": [0.89, -0.89], "Ti2": [0.27, -0.27]}, "with_spin_orbit": {"sizes_of_spin_moments_μB": {"Ti": {"from": 0.27, "to": 0.89}}}, "without_it_on_the_same_k_points": {"sizes_of_spin_moments_μB": {"Ti": {"from": 0.27, "to": 0.9}}}, "list_of_orders": [{"order": "the ground state's order (spins opposed in all of the Ti2–Ti2 pairs at 4.69 Å, none at 4.75 Å, none of the Ti1–Ti1 pairs at 4.86 Å and half at 6.99 Å)", "energy_meV_per_magnetic_atom": -4.5}, {"order": "parallel spins", "energy_meV_per_magnetic_atom": 0}, {"order": "spins opposed in half of the Ti1–Ti1 pairs at 4.86 Å and half at 6.99 Å (0.4 to 0.8 μB on only 2/3 of the Ti)", "energy_meV_per_magnetic_atom": 16.7}]}, "structure": {"cell": {"a": 6.991, "b": 6.98, "c": 6.774, "beta": 109.82}, "sites": [["Hf", "4e", 0.3106, 0.1667, 0.4335], ["Ti", "2a", 0, 0, 0], ["Ti", "4e", 0.2488, 0.6843, 0.2555], ["Ga", "4e", 0.0147, 0.1277, 0.6336], ["Ga", "4e", 0.4242, 0.5355, 0.645]], "relaxed_in": "r²SCAN", "starting_structure": "a calculated one from the Alexandria database"}, "ground_state": {"method": "r²SCAN", "program": "dft", "energy_above_hull_meV_per_atom": 0}, "notes_on_the_results": {"notes": ["By their coarse meshes of k-points, the list's energies can be several meV off.", "Spins are parallel out to 6.77 Å, and opposed in half of the Ti1–Ti1 pairs at 6.99 Å and in all at 7.51 Å. That leaves out the Ti atoms with smaller moments. The spins form alternating (100) layers, 6.6 Å apart.", "This is the lowest state found from 21 collinear starts. The list's distances and energies, per magnetic atom, are from rougher runs with fewer k-points, on the structure relaxed from parallel spins. With the full k-points, and relaxed only where that promised a gain, this state lies 6.1 meV per magnetic atom below parallel spins. Relaxing this order promised next to no gain, so its structure is the one to which the parallel start relaxed. The list leaves out further states, from +21 up. The atoms that count as magnetic here are 1/3 of the Ti."]}}